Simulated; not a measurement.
{"formula": "RbCuCl4", "space_group": "P2_1/c", "property": "Bader charges", "method": {"name": "r²SCAN+rVV10, with Bader's analysis of the density", "program": "our DFT code", "known_error": "In our tests on over 100 crystals, our DFT code's and VASP's mean charges of an element differed by 0.01 e in the median, and by about 0.3 e at most, in perchlorates, where our DFT code's match a calculation with all the electrons."}, "notes": ["A Bader charge is not an oxidation state: in a salt it's usually smaller, and in an alloy it also counts how the atoms share the space.", "Our own script averages the atoms' charges, and gives any maximum of the density on a bond between two like atoms of a non-metal or metalloid to those atoms."], "caution": "The crystal's structure or ground state is in some doubt; see the notes after the results.", "structure": {"cell": {"a": 6.847, "b": 5.776, "c": 9.39, "beta": 120.58}, "sites": [["Rb", "2a", 0, 0, 0], ["Cu", "2d", 0.5, 0, 0.5], ["Cl", "4e", 0.1372, 0.0131, 0.3916], ["Cl", "4e", 0.4592, 0.7171, 0.334]], "relaxed_in": "r²SCAN+rVV10", "starting_structure": "a calculated one from the Alexandria database"}, "values": {"mean_charges_e": {"Rb": 0.87, "Cu": 1.01, "Cl": -0.47}, "mean_basin_volumes_Å3": {"Rb": 26.6, "Cu": 12.7, "Cl": 30.1}}, "ground_state": {"method": "r²SCAN+rVV10", "program": "our DFT code", "energy_above_hull_meV_per_atom": 35, "magnetic_order": "none"}, "notes_on_the_results": {"notes": ["The remaining notes are on the crystal's structure and ground state.", "At its size, the gap in r²SCAN+rVV10 is typically 20 to 40% too narrow, by our tests, and can be under half the real one."]}, "run_times": {"this_property": ["Our DFT code, r²SCAN+rVV10 single point with Bader charges (12 atoms, 120 k-points): 5 s on 16 vCPUs (AMD EPYC)."]}}